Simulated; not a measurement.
{"fragment": "SiHCH3", "formula": "SiCH4", "face": "Co(0001)", "about": "Part of a network of reactions for the thermal atomic layer deposition of Co on itself. The slab was cut from the crystal at rev-vdW-DF2's lattice (a = 2.478, c = 4.003 Å), and is 6.0 Å thick, with its lowest 50% of atoms held. It's a magnet in rev-vdW-DF2, with up to 1.7 μB on an atom, and the learned potentials that proposed its structures take no spin. In rev-vdW-DF2's tests of this slab with Cl, CO and an adatom, a finer k-mesh than the energies' moved an energy of adsorption by up to 0.02 eV (1.2%), a wider cell (where the site was the same) by 0.01 eV (0.7%), and more held layers by 0.02 eV (0.9%), where the percentages are of those energies' mean size. r²SCAN+rVV10 makes the clean slab a stronger magnet than rev-vdW-DF2 does (1.80 μB an atom against 1.67), and can stand apart on it: counted from CH₄ and H₂, it puts a C atom 0.67 eV higher, against at most 0.13 on the pure metals without spin.", "method": "Plane-wave PAW DFT. rev-vdW-DF2 made the structures and vibrations, from starts that learned potentials proposed, and r²SCAN+rVV10, optB88-vdW and RPBE are single points on those structures. optB88-vdW is close kin to rev-vdW-DF2, so their agreement shows little, and RPBE has no dispersion, so it binds large fragments too weakly. A star marks what is adsorbed. Each fragment is alone in its cell on a clean face, where a film that grows is crowded and rough. Energies are electronic, with no zero-point energy unless they say so. The slab is Co64, with its lowest 32 atoms held, in a cell of 0.85 nm² by 22.5 Å, with a dipole correction. Its k-mesh is 2×2 shifted for structures and 3×3 shifted for energies, which are extrapolated from a Gaussian smearing of 0.2 eV. Each energy had a search for lower electronic states. rev-vdW-DF2's also tested for a magnet, and the other methods have spin only where it found one. Free molecules and solids were relaxed in rev-vdW-DF2 too, in cells and meshes of their own, and each method has one cutoff for them and the slab. Atoms count as bonded within 1.22 times the sum of their covalent radii plus 0.1 Å, and hollows of different stacking aren't told apart. Wavenumbers are with the slab held still, so by the reduced mass the stretch of a bond to one of its atoms is too low, by up to about half where that atom is much the lighter.", "search": "The learned potential PET-MAD relaxed 40 starts, which were made by docking it at random sites. It then tried 16 changes to the lowest. Another learned potential relaxed 96 more starts. DFT relaxed 5 of the proposed structures.", "known_errors": ["Against 9 binding energies of H, O and small molecules on Ru, Rh and Ir, derived from measurements, the mean absolute error was 0.33 eV (29% of the mean size) in rev-vdW-DF2, 0.49 (43%) in r²SCAN+rVV10, 0.33 (29%) in optB88-vdW and 0.29 (25%) in RPBE. In rev-vdW-DF2, all of them were too strong. RPBE's error is mostly that of NH₃ and two alkanes, which it binds too weakly or not at all. In rev-vdW-DF2, 7 differences between them of over 0.2 eV (0.61 on average) were 25% off, and 100% had the right sign. So rev-vdW-DF2 missed our pass mark (0.2 eV and 25%, with differences under 50% off and 85% right in sign). Trends between faces are barely tested. No measured case had a halogen, a precursor or a large ligand, or was on Mo or a compound.", "A random 75 early fragments were searched again, about three times as hard and from another seed. In rev-vdW-DF2 that found a state over 0.1 eV lower (3% of a mean formation energy) in 6 of them, by at most 0.8 eV. The larger ones among them had had about 50 to 65 starts on PET-MAD, where later ones have 112."], "first_starts_that_became_something_else_on_PET-MAD": {"SiCH3* + H*": 39}, "formation_energy_eV": {"reaction": "CH4(g) + SiH4(g) → SiHCH3* + 2 H2(g)", "rev-vdW-DF2": -1.26, "r²SCAN+rVV10": -1.07, "optB88-vdW": -1.11, "RPBE": -0.48, "range": "0.78 eV, 80% of their mean size (0.19 eV without RPBE)", "signs": "agree"}, "in_rev-vdW-DF2": {"bonded": "Si to 3 Co; H to 1 Co", "bonds_to_the_slab_Å": {"Si5–Co(s)": [2.2, 2.24, 2.25], "H6–Co(s)": [1.54]}, "own_bonds_Å": {"C1–H2": 1.1, "C1–H3": 1.1, "C1–H4": 1.1, "C1–Si5": 1.87, "Si5–H6": 1.89}, "bader_charge_e": 0.33, "bader_charges_e": {"C1": -0.73, "H2": 0.04, "H3": 0.04, "H4": 0.04, "Si5": 1.24, "H6": -0.29}, "work_function_eV": {"clean": 5.21, "with_it": 4.5}, "d_band_centre_of_the_bonded_atoms_when_clean_eV": -1.39, "moment_of_the_cell_μB": {"clean": 106.89, "with_it": 105.02}, "largest_move_of_a_slab_atom_Å": 0.11, "wavenumbers_cm-1": "80 93 104 175 220 265 292 418 717 719 752 1216 1390 1395 1724 2944 3024 3035", "poses_and_their_eV_above_it_on_the_structures_mesh": [["Si to 3 Co; H to 1 Co", 0.0], ["Si to 3 Co; H to 1 Co", 0.03]], "structure_Å": "C1 0.00 0.00 3.54; H2 0.89 0.51 3.94; H3 0.01 -1.05 3.87; H4 -0.90 0.49 3.94; Si5 0.01 0.07 1.67; H6 0.00 1.96 1.55; Co(s) -1.30 -0.71 0.01; Co(s) 0.00 1.56 0.05; Co(s) 1.29 -0.71 0.01"}, "doubts": ["Some of these results are doubtful; see the notes after them."], "notes_on_the_results": {"doubts": ["In DFT 1 of its 5 starts didn't stay whole, and the lowest of those became SiCH3* + H*, so this minimum may be a high and short-lived one, whose energy is no guide to how strongly the face binds it."]}, "run_times": ["a search for a fragment's poses with the learned potential PET-MAD (70 atoms): 146 s on 16 vCPUs (AMD EPYC).", "relaxations with a learned potential, and not DFT (70 atoms): 14 s on one shared H100.", "rev-vdW-DF2 relaxation of a slab, 6 runs (64 to 70 atoms): 82 to 727 s each on 16 vCPUs (AMD EPYC, Intel Xeon).", "rev-vdW-DF2 single point on a slab, with a search for lower electronic states, 3 runs (64 to 70 atoms): 138 to 301 s each on 16 vCPUs (AMD EPYC, Intel Xeon).", "r²SCAN+rVV10 single point on a slab, with a search for lower electronic states, 2 runs (64 to 70 atoms): 241 to 605 s each on 16 vCPUs (AMD EPYC, Intel Xeon).", "optB88-vdW single point on a slab, with a search for lower electronic states, 2 runs (64 to 70 atoms): 175 to 277 s each on 16 vCPUs (AMD EPYC, Intel Xeon).", "RPBE single point on a slab, with a search for lower electronic states, 2 runs (64 to 70 atoms): 124 to 724 s each on 16 vCPUs (AMD EPYC, Intel Xeon).", "rev-vdW-DF2 force constants of an adsorbate by finite differences in the DFT code (70 atoms): 1,278 s on 16 vCPUs (Intel Xeon)."]}